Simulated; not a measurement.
{"formula": "Mo3Ga", "space_group": "Pm-3n", "property": "relaxed structure and ground state", "method": {"name": "BEEF-vdW", "program": "VASP 6.6.1", "in_general": "The crystal is relaxed with density functional theory in VASP, a plane-wave PAW code, using BEEF-vdW, a nonlocal van der Waals functional that was trained on molecules, solids and surfaces, with spin. DFT starts from a learned potential's guess (PET-MAD or PET-OMat) where that lies near the starting structure, and from the starting structure too where the guess goes far. A few collinear magnetic orders are tried wherever a moment survives, and the relaxation keeps the starting symmetry unless such an order lowers it. All this is at 0 K, for perfectly ordered crystals, without zero-point energy, spin–orbit coupling or a Hubbard U. VASP gives the energies, forces and stresses, and our own optimiser moves the atoms and the cell, with the stress corrected for the finite cutoff."}, "values": {"volume_Å3_per_atom": 15.39, "density_g_per_cm3": 9.65, "formation_energy_eV_per_atom": -0.145, "band_gap_eV": 0.0, "magnetic_order": "none"}, "structure": {"cell": {"a": 4.974}, "sites": [["Mo", "6c", 0.25, 0, 0.5], ["Ga", "2a", 0, 0, 0]], "relaxed_in": "BEEF-vdW", "starting_structure": "a measured one from the Crystallography Open Database", "before_relaxation": {"space_group": "Pm-3n", "cell": {"a": 4.945}, "sites": [["Mo", "6c", 0.25, 0, 0.5], ["Ga", "2a", 0, 0, 0]]}}, "measured": ["Measured at 300 K: a = 4.945 Å (Routledge et al., Chemistry of Materials, 2021; COD 4003990). The relaxed volume is 1.8% larger."], "notes_on_the_results": {"notes": ["Relaxed Mo₃Ga: space group Pm-3n, 8 atoms in the primitive cell, 15.39 Å³ per atom, 9.65 g/cm³", "Neighbours: Mo has 10 Mo (2 at 2.49 and 8 at 3.05 Å) and 4 Ga at 2.78 Å. Ga has 12 Mo at 2.78 Å [icosahedron].", "Formation energy: −0.145 eV per atom, from bcc Mo (space group Im-3m) and α-Ga (space group Cmce).", "Magnetism: no moments. No lower state came from starting with parallel spins.", "Band gap (BEEF-vdW): none, so it is a metal. The density of states at the Fermi level, averaged over about 0.1 eV, is 0.49 per eV per atom."]}, "run_times": {"this_calculation": ["VASP, BEEF-vdW single point, 4 runs (8 atoms): from 34 s (54 k-points, spin-polarised, light settings) to 62 s (256 k-points, spin-polarised, light settings) on 16 vCPUs (AMD EPYC), summing to 3.3 min.", "The learned potential PET-OMat, finite-difference Hessian to precondition DFT's relaxation (8 atoms): 10 s on 4 vCPUs (AMD EPYC).", "VASP, BEEF-vdW relaxation (8 atoms, 256 k-points, 3 steps): 2.2 min on 16 vCPUs (AMD EPYC).", "VASP, BEEF-vdW single point with band energies (8 atoms, 500 k-points, bands at 44 k-points): 97 s on 16 vCPUs (AMD EPYC).", "Together these used 1.9 vCPU-hours."]}}